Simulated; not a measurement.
{"material": "amorphous Si₇₄Ge₁₆Sr₁₀ oxide", "family": "silicate glasses and oxynitrides", "design": {"base": "Si", "second": "Sr", "second_percent": 10, "third": "Ge", "third_percent": 16, "fourth": null, "fourth_percent": 0, "nitrogen": 0}, "nominal_atomic_percent": {"Ge": 5.52, "O": 65.52, "Si": 25.52, "Sr": 3.45}, "method": "One cell of this glass, which learned potentials quenched from the melt and DFT then relaxed. One cell's values scatter about the glass's. Springs kept the hot anions from pairing. So fast a quench leaves more disorder than a real glass has, and the composition may really crystallise or unmix. VASP then calculated the cells in r²SCAN+rVV10 at one k-point, without spin. A cell counts as relaxed if no force is over 0.15 eV/Å. A learned potential proposes how the ions follow a strain or a field, and directions in which it slides are pinned. That can leave one cell's modulus a fifth too high. The moduli are Voigt's averages, an upper bound. Neighbours are counted within 1.32 times the cation's usual distance to its three nearest anions, and their means are over the cations. The mean bond length averages each kind of bond's median. The formation energy is from the elements' crystals and molecules, whose runs had their own cutoff and k-meshes, with no correction. The electrons' responses are plain r²SCAN's. The spectrum is of independent electrons on a finer mesh, with the empty bands raised by HSE06's shift. Tauc's line is fitted where α is 30,000 to 200,000 per cm, and no gap is given where it ends well below the cells' lowest transitions. The index is at 633 nm, from ε∞ in a finite field, with that spectrum's dispersion.", "check_against_measurements": {"summary": "Against measurements on dense films and bulk glasses of oxides and oxynitrides, this method's mean error, and its root-mean-square error in a change, were: density 1% low and 5% (45 cases); Young's modulus 18% low and 21% (29 cases); index 1% high and 3% (34 cases); dielectric constant κ 3% low and 37% (76 cases); Tauc gap 13% low and 23% (31 cases, and 1 with no value). Over amorphous materials of all sorts, they were 1% high and 2% for 50 bond lengths, and 1% high and 13% for 53 coordination numbers. No formation energy or thermal conductivity was compared.", "properties": {"density": {"bar": "met", "least_change_taken_as_resolved": "12%"}, "Young's modulus": {"bar": "missed, with an error in a change of 21% (23% among films), against a bar of 11% and 64% for predicting no change", "least_change_taken_as_resolved": "26%"}, "refractive index": {"bar": "missed, with an error in a change of 4.1% among films, against a bar of 3.5% and 19% for predicting no change", "least_change_taken_as_resolved": "7%"}, "dielectric constant κ": {"bar": "missed, with an error in a change of 37% (45% among films), against a bar of 15% and 90% for predicting no change", "least_change_taken_as_resolved": "57%"}, "Tauc gap": {"bar": "missed, with an error in a change of 23%, against a bar of 9% and 39% for predicting no change", "least_change_taken_as_resolved": "26%"}, "mean bond length": {"bar": "missed, with an error in a change of 2.7% among films, against a bar of 2% and 22% for predicting no change", "least_change_taken_as_resolved": "4%"}, "mean coordination number": {"bar": "missed, with an error in a change of 13% (15% among films), against a bar of 10% and 69% for predicting no change", "least_change_taken_as_resolved": "17%"}}}, "atoms_in_the_cell": {"Ge": 6, "O": 65, "Si": 25, "Sr": 3}, "density_g_per_cm3": 2.786, "youngs_modulus_gpa": 67.001, "mean_coordination": 4.324, "mean_bond_length_angstrom": 1.809, "formation_energy_ev_per_atom": -2.784, "bulk_modulus_gpa": 40.697, "shear_modulus_gpa": 27.334, "failures": [], "structure_from_the_learned_potential": {"cubic_cell_side_angstrom": 11.372, "positions_angstrom": {"Ge": [[7.123, 6.889, 0.165], [5.927, 10.047, 6.499], [10.763, 8.953, 3.378], [9.866, 7.782, 5.826], [5.755, 5.227, 2.468], [1.275, 4.562, 1.657]], "O": [[8.963, 3.185, 10.059], [7.413, 9.943, 3.295], [2.592, 9.383, 9.483], [10.742, 10.674, 2.907], [7.123, 5.766, 3.392], [3.028, 8.202, 2.995], [9.615, 0.239, 9.495], [10.963, 4.779, 2.317], [5.334, 9.83, 4.86], [4.606, 9.492, 11.125], [4.606, 0.686, 9.301], [0.224, 7.162, 8.771], [0.939, 11.351, 9.617], [0.355, 2.779, 10.328], [2.559, 7.953, 0.307], [0.616, 8.599, 1.996], [9.375, 8.212, 2.537], [2.008, 5.917, 2.511], [5.274, 2.773, 5.112], [7.007, 4.117, 8.527], [10.399, 2.335, 8.077], [2.741, 11.277, 7.625], [4.499, 6.0, 3.386], [6.698, 7.783, 10.054], [1.859, 3.029, 2.032], [3.758, 2.272, 7.313], [7.854, 1.634, 8.253], [9.735, 8.56, 7.458], [4.584, 0.703, 0.479], [5.862, 5.767, 0.802], [9.769, 0.136, 6.897], [3.674, 2.777, 10.593], [6.376, 2.31, 10.39], [8.744, 0.605, 4.619], [4.22, 7.387, 9.52], [5.89, 0.831, 3.531], [5.513, 9.009, 7.842], [9.747, 9.56, 5.037], [5.257, 0.238, 6.816], [8.746, 10.248, 1.096], [5.082, 10.145, 2.258], [10.934, 0.01, 0.391], [6.998, 8.205, 1.346], [9.239, 1.281, 2.114], [10.838, 4.757, 8.884], [7.652, 2.736, 3.759], [11.215, 7.743, 4.586], [1.184, 5.26, 0.077], [0.727, 9.573, 7.714], [2.517, 6.444, 5.03], [4.884, 4.536, 7.041], [6.205, 6.536, 7.822], [10.338, 6.205, 6.62], [10.284, 2.736, 3.995], [7.266, 4.965, 5.981], [5.509, 3.471, 2.579], [2.696, 10.317, 1.349], [1.399, 5.337, 7.204], [7.625, 10.229, 6.383], [9.375, 5.111, 4.37], [10.712, 9.287, 9.949], [0.536, 4.61, 4.798], [8.646, 6.226, 11.341], [8.272, 7.296, 5.251], [2.874, 3.889, 5.526]], "Si": [[4.304, 10.549, 0.939], [4.224, 3.343, 6.183], [1.813, 5.101, 5.61], [7.981, 5.773, 4.755], [6.4, 5.023, 7.338], [7.532, 2.824, 9.351], [8.954, 10.81, 5.694], [10.503, 3.247, 9.445], [4.85, 1.723, 10.542], [6.056, 2.443, 3.729], [8.083, 9.105, 2.072], [3.498, 8.503, 10.46], [10.847, 10.91, 10.212], [10.648, 4.318, 3.846], [1.796, 10.416, 8.571], [11.314, 5.848, 7.81], [8.999, 1.847, 3.632], [5.7, 7.689, 8.806], [2.202, 8.753, 1.715], [3.029, 6.633, 3.488], [9.888, 11.254, 1.653], [5.936, 10.574, 3.538], [9.384, 1.085, 8.121], [4.104, 0.77, 7.781], [10.985, 8.64, 8.45]], "Sr": [[1.79, 1.459, 0.403], [2.293, 4.382, 9.602], [10.779, 6.849, 0.44]]}}, "structure_relaxed_by_dft": {"cubic_cell_side_angstrom": 11.331, "positions_angstrom": {"Ge": [[7.178, 6.841, 0.129], [5.896, 10.002, 6.491], [10.728, 8.935, 3.422], [9.796, 7.736, 5.834], [5.709, 5.132, 2.37], [1.286, 4.58, 1.624]], "O": [[8.931, 3.208, 10.044], [7.406, 9.863, 3.31], [2.607, 9.299, 9.354], [10.669, 10.668, 2.966], [6.934, 5.753, 3.438], [3.044, 8.197, 2.967], [9.614, 0.241, 9.494], [10.895, 4.646, 2.219], [5.308, 9.755, 4.853], [4.579, 9.466, 11.059], [4.589, 0.684, 9.276], [0.234, 7.152, 8.725], [0.985, 11.295, 9.649], [0.353, 2.759, 10.377], [2.502, 7.977, 0.29], [0.616, 8.662, 2.023], [9.372, 8.159, 2.55], [1.745, 6.062, 2.496], [5.208, 2.756, 5.05], [6.939, 4.091, 8.504], [10.401, 2.333, 8.095], [2.705, 11.279, 7.591], [4.301, 5.837, 3.085], [6.709, 7.764, 10.011], [1.996, 3.115, 2.064], [3.768, 2.299, 7.312], [7.851, 1.636, 8.237], [9.65, 8.517, 7.472], [4.614, 0.705, 0.498], [5.952, 5.651, 0.713], [9.76, 0.141, 6.888], [3.664, 2.765, 10.577], [6.374, 2.295, 10.38], [8.686, 0.604, 4.626], [4.225, 7.319, 9.514], [5.875, 0.786, 3.523], [5.47, 8.982, 7.843], [9.697, 9.513, 5.048], [5.226, 0.241, 6.781], [8.722, 10.191, 1.108], [5.099, 10.06, 2.231], [10.914, 0.018, 0.445], [6.998, 8.117, 1.351], [9.17, 1.287, 2.116], [10.86, 4.735, 8.89], [7.6, 2.736, 3.765], [11.186, 7.71, 4.629], [1.251, 5.249, 0.028], [0.665, 9.588, 7.69], [2.554, 6.4, 4.97], [4.86, 4.556, 6.949], [6.201, 6.516, 7.781], [10.237, 6.147, 6.627], [10.231, 2.728, 4.017], [7.287, 4.907, 5.968], [5.488, 3.374, 2.487], [2.705, 10.329, 1.351], [1.381, 5.34, 7.144], [7.593, 10.206, 6.407], [9.302, 5.133, 4.228], [10.689, 9.248, 9.961], [0.501, 4.647, 4.731], [8.732, 6.249, 11.242], [8.205, 7.267, 5.229], [2.809, 3.842, 5.496]], "Si": [[4.317, 10.512, 0.932], [4.184, 3.34, 6.134], [1.788, 5.091, 5.553], [7.915, 5.747, 4.715], [6.381, 5.003, 7.294], [7.51, 2.822, 9.332], [8.919, 10.775, 5.702], [10.484, 3.243, 9.468], [4.849, 1.717, 10.52], [6.014, 2.399, 3.69], [8.072, 9.031, 2.08], [3.479, 8.465, 10.4], [10.838, 10.872, 10.229], [10.584, 4.303, 3.776], [1.784, 10.386, 8.532], [11.265, 5.827, 7.789], [8.944, 1.845, 3.641], [5.692, 7.654, 8.781], [2.193, 8.775, 1.713], [2.942, 6.614, 3.396], [9.841, 11.218, 1.684], [5.924, 10.489, 3.532], [9.38, 1.085, 8.118], [4.087, 0.783, 7.756], [10.918, 8.622, 8.44]], "Sr": [[1.824, 1.476, 0.488], [2.305, 4.334, 9.517], [10.852, 6.882, 0.447]]}}, "run_times": ["melt and quench on the learned potential PET-MAD-S 1.6 (with VASP's single points, to correct its pressure), 6 runs (99 to 102 atoms): 4,808 to 7,058 s each on 4 vCPUs (AMD EPYC).", "r²SCAN+rVV10 relaxation in VASP, 6 runs (99 to 102 atoms): 527 to 3,097 s each on 16 vCPUs (AMD EPYC, Intel Xeon).", "r²SCAN response to a field in VASP, 4 runs (99 to 102 atoms): 914 to 2,741 s each on 16 vCPUs (AMD EPYC, Intel Xeon).", "r²SCAN+rVV10 force constants in VASP, 4 runs (99 to 102 atoms): 1,252 to 1,494 s each on 16 vCPUs (AMD EPYC, Intel Xeon).", "r²SCAN+rVV10 elastic constants in VASP, 6 runs (99 to 102 atoms): 1,915 to 3,014 s each on 16 vCPUs (AMD EPYC, Intel Xeon).", "HSE06 levels in VASP, 4 runs (99 to 102 atoms): 180 to 227 s each on 16 vCPUs (AMD EPYC, Intel Xeon).", "r²SCAN optical spectrum in VASP, 4 runs (99 to 102 atoms): 408 to 935 s each on 16 vCPUs (AMD EPYC, Intel Xeon).", "r²SCAN response to a field in VASP (again, by damped steps, as the Born charges had missed their sum rule) (99 atoms): 2,896 s on 16 vCPUs (AMD EPYC)."]}